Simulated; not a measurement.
{"material": "amorphous SiO₂/largely crystalline HfO₂ with an oxide layer of 75% Zr and 25% Mg", "family": "dipole layers between amorphous silica and largely crystalline hafnia", "design": {"dopant": "Mg", "codopant": "Zr", "share": 75}, "added_cations_1e14_per_cm2": {"Mg": 1.81, "Zr": 5.44}, "method": "Learned potentials made this structure. NEP89 quenched the two films, and PET-MAD relaxed them, and then, with every mass set to 25 u, melted the middle of the stack at 5000 K, held it at 3200 K for 4.5 ps, cooled it to 1400 K in 9 ps and then to 100 K, and relaxed it. r²SCAN at 500 eV (PAW, Γ point, dipole correction) then relaxed it for up to 12 steps, towards 0.12 eV/Å. Atoms tagged 0 stayed where the potentials put them, and those tagged 2 moved as one body. The undoped stacks' and crystalline oxides' values were calculated beforehand in the DFT code, with the same PAW files. A threshold shift is the vacuum step of a blank, which is the same stack with a layer of HfO₂, less this stack's.", "check_against_measurements": "This method missed its check: for six elements, differences between mean shifts were 0.32 V off, where 0.25 was allowed and predicting no change gives 0.44. That supports a large change's direction, and not its size. The other quantities are unchecked. No measured shift was compared for Zr.", "limits": "There is no silicon channel, gate metal or fixed charge, and the layer was put at the interface by hand. The potentials have no explicit long-range electrostatics. PET-MAD's energies favour large dipoles more than r²SCAN's do, so it probably exaggerates differences between layers. The slab's free faces can set its gap. The melt's height is fixed by an assumed volume for each oxide, which the added thickness mostly repeats.", "note": "This is one small glass. Its step scatters from glass to glass by 0.6 to 1.2 V, depending on the layer, so only the mean of many is a prediction. A state's shares are as the DFT code divides it among the atoms, and another division would give other shares.", "zero_of_the_shifts": "The blank only adds HfO₂ to HfO₂, which should shift nothing, yet its vacuum step lies 0.26 ± 0.05 V from that of the stack with no layer, for an unknown cause. So the zero of these shifts is unsure by about that much, and those from the blank were mostly more negative than the measured ones. This layer's mean shift is negative from the blank and positive from the stack with no layer, so the calculation doesn't show which way it moves a threshold.", "threshold_shift_of_all_cells_V": {"mean": -0.092, "standard_error": 0.061, "cells": 128, "mean_from_the_stack_with_no_layer": 0.173}, "r2SCAN": {"vacuum_step_hafnia_less_silica_eV": -1.064, "slab_gap_eV": 3.91, "highest_filled_state_shares": {"O": 0.96, "Si": 0.02, "Hf": 0.0, "Zr": 0.01, "Mg": 0.01}, "lowest_empty_state_shares": {"O": 0.33, "Si": 0.0, "Hf": 0.11, "Zr": 0.56, "Mg": 0.0}, "threshold_shift_V": -0.79, "largest_force_left_eV_per_angstrom": 0.072, "dopants": {"Mg": {"effective_coordination_number": 4.67, "oxygen_bond_angstrom": 2.08, "share_of_its_oxygens_on_Si": 0.56, "share_of_its_oxygens_on_Hf": 0.44}, "Zr": {"effective_coordination_number": 5.43, "oxygen_bond_angstrom": 2.099, "share_of_its_oxygens_on_Si": 0.27, "share_of_its_oxygens_on_Hf": 0.69}}, "Si_O_Si_bridges": 42, "oxygens_on_one_Si": 12, "O_O_bonds": 0}, "structure_from_the_learned_potentials": {"cell_angstrom": [10.5, 10.5, 29.0], "elements": "O O O O O O O O O O Si O O Si O Si O Si Si Si O O Si O Si Si O O O O O O O O O Si Si Si Si O O O O Si Si Si Si O O O O O O Si O Si Si Si O Si Si O O O Si O O O O O O O Hf O O Hf O O O Hf Hf O Hf O Hf Hf Hf Hf O Hf O O Hf O O O Hf Hf Hf O O O O O O O O O O O O Hf Hf O Hf Hf O O O Hf O O Hf O O O O O Hf O O O O O O Hf O O Hf O O O O Hf O Zr Zr O Zr O Zr O O O O O O O Zr O O O Mg Zr O Mg", "tags": "0000001010011001100101110011100000010111111100110101001010111010101111111112112222111122112121221122222111122212112212111111212121221221221122221111111111111111111111", "positions_angstrom": [[5.554, 1.892, 6.316], [6.562, 4.452, 5.808], [10.26, 9.547, 7.753], [0.335, 1.472, 8.872], [4.855, 10.169, 7.68], [3.696, 0.195, 5.34], [0.671, 6.081, 10.686], [0.95, 10.071, 5.426], [1.584, 8.172, 12.112], [6.982, 8.707, 7.781], [5.445, 3.518, 6.61], [6.79, 4.55, 17.611], [3.113, 10.042, 11.2], [2.313, 3.588, 6.244], [0.058, 5.784, 8.019], [3.421, 6.963, 9.468], [3.129, 6.842, 14.155], [0.138, 5.9, 6.404], [1.889, 1.726, 8.476], [7.165, 6.416, 11.618], [4.656, 7.613, 8.585], [2.536, 5.656, 8.933], [6.011, 5.674, 16.721], [8.054, 3.657, 9.523], [2.177, 0.62, 5.8], [10.296, 10.442, 9.082], [9.36, 4.31, 11.731], [2.708, 10.388, 13.827], [9.178, 1.933, 11.158], [8.821, 9.131, 5.723], [3.919, 3.954, 6.152], [5.776, 3.847, 8.2], [0.394, 7.495, 6.054], [2.238, 0.575, 7.408], [6.264, 9.827, 5.54], [6.244, 9.427, 11.616], [7.304, 8.705, 6.168], [3.706, 0.151, 12.56], [0.953, 5.271, 9.268], [4.442, 5.411, 16.608], [8.901, 10.31, 9.88], [6.609, 5.746, 10.228], [3.799, 6.749, 11.021], [2.586, 2.614, 11.44], [7.601, 5.665, 6.25], [6.919, 4.729, 9.004], [8.92, 0.368, 11.431], [6.526, 7.864, 11.898], [7.612, 5.646, 7.872], [3.069, 4.158, 11.492], [9.173, 5.46, 5.803], [9.972, 10.359, 12.587], [2.057, 3.175, 7.791], [10.387, 9.056, 6.21], [0.774, 9.898, 10.228], [5.102, 0.3, 6.196], [7.163, 4.821, 14.195], [5.566, 8.991, 8.546], [0.26, 3.827, 9.664], [1.97, 9.006, 10.752], [9.369, 3.352, 10.434], [7.103, 7.134, 5.713], [6.695, 5.338, 12.732], [1.957, 2.213, 5.377], [10.066, 5.741, 11.878], [1.336, 4.87, 5.894], [5.802, 9.531, 10.055], [8.785, 6.729, 11.711], [1.303, 2.428, 12.358], [2.333, 8.166, 9.44], [2.64, 1.935, 9.923], [7.463, 10.433, 11.955], [6.684, 1.773, 15.819], [1.216, 1.882, 20.048], [8.676, 7.018, 16.668], [1.226, 7.331, 22.128], [2.596, 1.76, 17.62], [9.673, 9.851, 17.533], [8.226, 5.966, 23.604], [9.976, 4.666, 23.233], [4.728, 2.082, 22.131], [4.728, 5.963, 23.6], [9.862, 5.934, 19.544], [8.226, 1.878, 19.937], [2.787, 0.686, 15.844], [1.216, 8.629, 17.494], [6.474, 9.915, 23.23], [6.479, 4.67, 23.231], [0.596, 5.618, 13.149], [6.44, 0.512, 19.478], [6.474, 8.442, 21.838], [8.097, 7.125, 19.84], [1.225, 2.08, 22.132], [1.24, 6.385, 20.11], [1.225, 8.771, 23.653], [8.224, 0.713, 23.607], [9.897, 6.286, 15.335], [10.06, 0.438, 19.524], [9.974, 9.917, 23.231], [2.977, 3.192, 21.847], [9.976, 3.192, 21.845], [8.223, 8.772, 23.65], [4.729, 3.522, 23.657], [0.916, 9.918, 15.688], [2.872, 7.405, 18.126], [4.707, 4.646, 19.643], [4.756, 1.814, 20.016], [4.722, 0.713, 23.603], [9.976, 8.442, 21.841], [2.976, 8.443, 21.841], [8.101, 4.585, 19.808], [8.225, 7.33, 22.126], [3.09, 5.826, 19.464], [6.656, 1.743, 17.841], [4.725, 7.331, 22.126], [2.977, 4.666, 23.233], [1.163, 7.115, 16.118], [1.227, 5.962, 23.601], [8.496, 2.65, 16.249], [4.629, 8.5, 18.25], [4.757, 7.208, 19.941], [6.544, 5.91, 15.239], [2.97, 0.93, 19.497], [0.786, 4.594, 15.719], [8.227, 3.523, 23.657], [8.296, 9.883, 19.69], [9.973, 5.914, 21.645], [6.38, 3.379, 14.44], [8.226, 2.08, 22.133], [3.298, 9.615, 16.974], [1.225, 3.52, 23.66], [2.968, 0.664, 21.646], [4.578, 1.543, 15.324], [2.976, 5.915, 21.647], [9.972, 0.664, 21.648], [8.276, 3.174, 18.334], [4.726, 8.771, 23.654], [6.473, 0.665, 21.647], [6.364, 5.626, 19.578], [4.486, 9.94, 19.539], [1.223, 0.712, 23.605], [6.478, 5.914, 21.643], [6.479, 3.193, 21.844], [2.974, 9.918, 23.231], [10.023, 4.397, 18.215], [2.655, 5.931, 12.472], [0.68, 9.223, 13.641], [8.745, 4.881, 14.408], [9.695, 0.84, 16.132], [0.982, 1.988, 15.552], [1.058, 3.298, 17.345], [5.148, 9.957, 12.702], [6.444, 9.497, 17.968], [6.149, 6.95, 17.785], [10.264, 7.656, 18.549], [3.853, 1.794, 12.326], [2.942, 4.261, 14.22], [1.375, 9.963, 19.127], [8.223, 8.367, 18.134], [7.92, 0.34, 15.339], [2.301, 4.681, 17.961], [9.924, 7.888, 14.172], [4.436, 3.005, 13.905], [2.677, 5.704, 15.73], [10.044, 1.817, 17.985], [1.041, 3.461, 14.0]]}, "structure_after_r2SCAN": {"cell_angstrom": [10.5, 10.5, 29.0], "elements": "O O O O O O O O O O Si O O Si O Si O Si Si Si O O Si O Si Si O O O O O O O O O Si Si Si Si O O O O Si Si Si Si O O O O O O Si O Si Si Si O Si Si O O O Si O O O O O O O Hf O O Hf O O O Hf Hf O Hf O Hf Hf Hf Hf O Hf O O Hf O O O Hf Hf Hf O O O O O O O O O O O O Hf Hf O Hf Hf O O O Hf O O Hf O O O O O Hf O O O O O O Hf O O Hf O O O O Hf O Zr Zr O Zr O Zr O O O O O O O Zr O O O Mg Zr O Mg", "tags": "0000001010011001100101110011100000010111111100110101001010111010101111111112112222111122112121221122222111122212112212111111212121221221221122221111111111111111111111", "positions_angstrom": [[5.554, 1.892, 6.316], [6.562, 4.452, 5.808], [10.26, 9.547, 7.753], [0.335, 1.472, 8.872], [4.855, 10.169, 7.68], [3.696, 0.195, 5.34], [0.692, 6.046, 10.66], [0.95, 10.071, 5.426], [1.44, 8.142, 12.038], [6.982, 8.707, 7.781], [5.445, 3.518, 6.61], [6.468, 4.774, 17.326], [3.134, 9.915, 11.142], [2.313, 3.588, 6.244], [0.058, 5.784, 8.019], [3.41, 6.953, 9.445], [2.958, 7.043, 14.045], [0.138, 5.9, 6.404], [1.889, 1.726, 8.476], [7.079, 6.478, 11.462], [4.656, 7.613, 8.585], [2.553, 5.608, 8.929], [5.74, 5.929, 16.447], [8.043, 3.712, 9.597], [2.177, 0.62, 5.8], [10.296, 10.442, 9.082], [9.421, 4.302, 11.774], [2.558, 10.34, 13.721], [9.143, 1.939, 11.16], [8.821, 9.131, 5.723], [3.919, 3.954, 6.152], [5.776, 3.847, 8.2], [0.394, 7.495, 6.054], [2.238, 0.575, 7.408], [6.264, 9.827, 5.54], [6.2, 9.475, 11.608], [7.304, 8.705, 6.168], [3.624, 0.085, 12.516], [0.964, 5.245, 9.238], [4.168, 5.715, 16.412], [8.9, 10.306, 9.877], [6.484, 5.831, 10.096], [3.75, 6.761, 11.007], [2.606, 2.643, 11.403], [7.601, 5.665, 6.25], [6.919, 4.729, 9.004], [8.888, 0.37, 11.423], [6.512, 7.917, 11.862], [7.612, 5.646, 7.872], [3.294, 4.109, 11.653], [9.173, 5.46, 5.803], [9.936, 10.36, 12.576], [2.057, 3.175, 7.791], [10.387, 9.056, 6.21], [0.789, 9.922, 10.208], [5.102, 0.3, 6.196], [6.919, 4.93, 14.018], [5.566, 8.991, 8.546], [0.239, 3.822, 9.642], [1.928, 8.955, 10.709], [9.379, 3.359, 10.463], [7.103, 7.134, 5.713], [6.585, 5.369, 12.514], [1.957, 2.213, 5.377], [10.002, 5.799, 11.786], [1.336, 4.87, 5.894], [5.784, 9.568, 10.04], [8.711, 6.704, 11.446], [1.258, 2.611, 12.242], [2.272, 8.11, 9.388], [2.658, 1.964, 9.899], [7.412, 10.487, 11.929], [6.312, 1.932, 15.572], [0.862, 2.135, 19.71], [8.418, 6.999, 16.638], [0.858, 7.568, 21.807], [2.279, 1.974, 17.349], [9.258, 10.068, 17.216], [7.858, 6.203, 23.283], [9.608, 4.903, 22.912], [4.36, 2.319, 21.81], [4.36, 6.2, 23.279], [9.5, 6.17, 19.208], [7.892, 2.089, 19.632], [2.457, 0.904, 15.571], [0.885, 8.868, 17.244], [6.106, 10.152, 22.909], [6.111, 4.907, 22.91], [0.444, 5.803, 13.116], [6.052, 0.733, 19.177], [6.107, 8.68, 21.517], [7.736, 7.361, 19.566], [0.857, 2.318, 21.812], [0.886, 6.546, 19.765], [0.857, 9.008, 23.332], [7.856, 0.95, 23.287], [9.565, 6.395, 15.186], [9.665, 0.652, 19.212], [9.606, 10.154, 22.91], [2.609, 3.429, 21.526], [9.608, 3.43, 21.524], [7.855, 9.009, 23.329], [4.362, 3.76, 23.337], [0.594, 10.144, 15.488], [2.511, 7.573, 17.755], [4.382, 4.871, 19.394], [4.388, 2.025, 19.696], [4.355, 0.95, 23.282], [9.608, 8.679, 21.52], [2.608, 8.681, 21.52], [7.758, 4.808, 19.516], [7.858, 7.568, 21.805], [2.76, 6.029, 19.169], [6.292, 1.976, 17.582], [4.357, 7.568, 21.806], [2.609, 4.903, 22.912], [0.835, 7.46, 15.703], [0.859, 6.199, 23.28], [8.128, 2.823, 15.978], [4.286, 8.723, 17.931], [4.392, 7.434, 19.602], [6.281, 6.104, 14.956], [2.611, 1.131, 19.198], [0.484, 4.827, 15.582], [7.859, 3.76, 23.337], [7.918, 10.085, 19.402], [9.605, 6.151, 21.325], [6.061, 3.548, 14.247], [7.858, 2.317, 21.812], [2.945, 9.861, 16.756], [0.858, 3.757, 23.34], [2.601, 0.902, 21.326], [4.238, 1.747, 15.09], [2.608, 6.152, 21.326], [9.604, 0.901, 21.327], [7.943, 3.394, 18.044], [4.358, 9.008, 23.333], [6.105, 0.902, 21.326], [6.032, 5.849, 19.278], [4.13, 10.134, 19.249], [0.855, 0.949, 23.284], [6.11, 6.152, 21.322], [6.111, 3.43, 21.523], [2.607, 10.155, 22.91], [9.717, 4.566, 17.981], [2.558, 6.009, 12.455], [0.482, 9.059, 13.651], [8.492, 4.948, 14.28], [9.332, 1.045, 15.801], [0.666, 2.211, 15.293], [0.747, 3.447, 17.136], [5.097, 9.96, 12.706], [6.076, 9.741, 17.658], [5.889, 7.224, 17.481], [9.94, 7.966, 18.334], [3.751, 1.711, 12.265], [2.67, 4.494, 14.162], [1.008, 10.201, 18.841], [7.856, 8.591, 17.864], [7.558, 0.523, 15.054], [2.023, 4.852, 17.689], [9.434, 7.952, 13.966], [4.14, 3.256, 13.602], [2.355, 5.947, 15.64], [9.694, 2.003, 17.671], [0.769, 3.676, 13.822]]}, "run_times": ["melt and quench of 2 cells with the learned potential PET-MAD, 64 runs (166 atoms): 2,265 to 5,915 s each on 4 vCPUs (AMD EPYC, Intel Xeon).", "r²SCAN relaxation, 128 runs (166 atoms): 116 to 1,186 s each on 16 vCPUs (AMD EPYC, Intel Xeon).", "HSE06 single point, 4 runs (166 atoms): 663 to 795 s each on 16 vCPUs (AMD EPYC, Intel Xeon)."]}